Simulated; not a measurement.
{"formula": "NaLiB2N2H10", "space_group": "P-1", "property": "point defect", "of": {"defect": "N vacancy", "site": ["N", "2i", 0.1078, 0.7573, 0.1429]}, "method": {"name": "DD-RSH-CAM supercell at one k-point, with the atoms held where r²SCAN left them after a search in PBEsol, and corrected for its size", "program": "VASP 6.6.1, with our DFT code for the band gap and the permittivities, and pydefect 0.10.1 for the correction", "known_error": "Seven anion vacancies' levels were 0.2 eV from measured ones on average."}, "notes": ["Only the nearest neighbours are listed, so longer bonds may be left out.", "The remaining notes are on the crystal's structure and ground state.", "The gap in r²SCAN is typically 20 to 30% too narrow, by our tests."], "caution": "Some of these results are doubtful; see the notes after them.", "structure": {"cell": {"a": 5.056, "b": 7.147, "c": 8.777, "alpha": 102.55, "beta": 101.36, "gamma": 109.6}, "sites": [["Na", "2i", 0.1476, 0.268, 0.4813], ["Li", "2i", 0.4907, 0.061, 0.8697], ["B", "2i", -0.0366, 0.8717, 0.2478], ["B", "2i", 0.3551, 0.6894, 0.6967], ["N", "2i", 0.1078, 0.7573, 0.1429], ["N", "2i", 0.4883, 0.2214, 0.1163], ["H", "2i", 0.0452, 0.9756, 0.7941], ["H", "2i", -0.0232, 0.6825, 0.0262], ["H", "2i", 0.0974, 0.5725, 0.6704], ["H", "2i", 0.1159, 0.9365, 0.3904], ["H", "2i", 0.1325, 0.6419, 0.1868], ["H", "2i", 0.2677, 0.1704, 0.0979], ["H", "2i", 0.2911, 0.2366, 0.7577], ["H", "2i", 0.3625, 0.8316, 0.6373], ["H", "2i", 0.4738, 0.5898, 0.6231], ["H", "2i", 0.5394, 0.341, 0.0678]], "relaxed_in": "r²SCAN", "starting_structure": "a calculated one from the Open Quantum Materials Database"}, "values": {"host_band_gap_eV": 8.18, "stable_charges": [1, -1], "transition_levels": [{"charges": "+1/-1", "above_valence_band_eV": 5.28, "below_conduction_band_eV": 2.9}]}, "ground_state": {"method": "r²SCAN", "program": "our DFT code", "energy_above_hull_meV_per_atom": 34, "magnetic_order": "none"}, "notes_on_the_results": {"notes": ["Charges from +3 to −1 were calculated, in a supercell of 128 atoms whose images lie 10.0 Å apart. There, at one mean-value k-point, away from Γ, VASP relaxed 16 defect structures with PBEsol, and then, with r²SCAN, the best at each charge that the defect held. A relaxation stops, often at its first step in the second functional, once it is predicted to gain under 4 meV more in the first or 8 meV in the second, and that gain is counted. One that runs out of steps may have up to 50 meV left. The size correction (after Kumagai and Oba) uses a static permittivity of 3.9 to 5.5 by axis. Of two sites it is on the one that is lowest at a charge of +1, by 0.06 eV in PBEsol. Its other charges were started only there, and on another site its levels may differ.", "VASP then ran DD-RSH-CAM on three of the defect's structures and on the perfect cell, with the atoms held. Those are the states that were stable in r²SCAN or might become so, and the hybrid hasn't tested any other charge. The valence-band top is the perfect cell's highest level, moved by r²SCAN's step from its k-point to the true top, and the gap of 8.2 eV is DD-RSH-CAM's by our DFT code. DD-RSH-CAM's share of exact exchange falls from 100% at short range to 42% at long range, which is the inverse of the crystal's electronic permittivity, and is half way between at 0.4 Å.", "As the Fermi level rises through the gap, the defect's charge goes from +1 to −1. (+1/−1) lies 5.28 eV above the valence-band top and 2.90 eV below the conduction-band bottom. It takes more than one electron at once (negative U), and there the charge 0 lies 0.54 eV higher.", "Counting from the valence-band top, the study from r²SCAN's energies, in HSE06's gap of 5.6 eV, has (+1/−1) at 3.49 eV. That puts (+1/−1) 2.07 eV below HSE06's conduction-band bottom.", "At a charge of +1, one H atom nearby moves 1.4 Å away from the site, and then has 1 H at 0.77 Å, while one other H atom moves 0.9 Å towards the site. At a charge of −1, one H atom nearby moves 1.9 Å away from the site, and then has 3 H at 1.59 to 1.73 Å and 1 Li at 1.92 Å, while one other H atom moves 1.0 Å.", "At a charge of +1, DD-RSH-CAM leaves a force of 1.1 eV/Å, net of any in the perfect cell, on an atom, so that state might gain up to some tenths of an eV by relaxing.", "The remaining notes are on the crystal's structure and ground state.", "Learned potentials relaxed some other structures of this formula and put them higher, and DFT didn't calculate them, so one may still be lower."]}, "run_times": {"this_property": ["Our DFT code, r²SCAN DFPT permittivity and Born charges with their ground state (32 atoms, 48 k-points, further k-points of its own for the field's response): 14 s on 16 vCPUs (AMD EPYC).", "Our DFT code, RPA@r²SCAN dielectric matrix at one q-point with its ground state (32 atoms, 4 k-points, 1,163 empty bands, 150 eV screening cutoff): 80 s on 16 vCPUs (Intel Xeon).", "Our DFT code, DD-RSH-CAM single point (32 atoms, 24 k-points): 85 s on 16 vCPUs (Intel Xeon).", "Our DFT code, DD-RSH-CAM's screened stand-in single point with band energies (32 atoms, 24 k-points, bands at 1 k-point): 43 s on 16 vCPUs (AMD EPYC).", "Our DFT code, r²SCAN single point (32 atoms, 48 k-points): 3 s on 16 vCPUs (AMD EPYC).", "Our DFT code, HSE06 single point with band energies (32 atoms, 24 k-points, bands at 1 k-point): 50 s on 16 vCPUs (Intel Xeon).", "Our DFT code, r²SCAN single point with band energies (32 atoms, 72 k-points, bands at 4 k-points): 7 s on 16 vCPUs (Intel Xeon).", "Our DFT code, r²SCAN DFPT Γ-point phonons, permittivity and Born charges with their ground state (32 atoms, 48 k-points, further k-points of its own for the field's response): 49 s on 16 vCPUs (AMD EPYC).", "pydefect, finite-size charge corrections, 17 runs: 2 to 5 s each on 4 vCPUs, summing to 43 s.", "Its runs, timed or not, include those on the perfect crystal, and the semilocal search for the defect's structures."]}}